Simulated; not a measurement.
{"fragment": "CH2C(O)CHCHCHCHCH", "formula": "C7H7O", "face": "Mo(110)", "about": "Part of a network of reactions for the thermal atomic layer deposition of Mo on itself. The slab was cut from the crystal at rev-vdW-DF2's lattice (a = 3.149 Å), and is 6.7 Å thick, with its lowest 50% of atoms held. In rev-vdW-DF2's tests of this slab with Cl, CO and an adatom, a finer k-mesh than the energies' moved an energy of adsorption by up to 0.03 eV (1.5%), a wider cell (where the site was the same) by 0.02 eV (0.8%), and more held layers by 0.02 eV (0.9%), where the percentages are of those energies' mean size. ", "method": "Plane-wave PAW DFT. rev-vdW-DF2 made the structures and vibrations, from starts that learned potentials proposed, and r²SCAN+rVV10, optB88-vdW and RPBE are single points on those structures. optB88-vdW is close kin to rev-vdW-DF2, so their agreement shows little, and RPBE has no dispersion, so it binds large fragments too weakly. A star marks what is adsorbed. Each fragment is alone in its cell on a clean face, where a film that grows is crowded and rough. Energies are electronic, with no zero-point energy unless they say so. The slab is Mo64, with its lowest 32 atoms held, in a cell of 1.12 nm² by 22.5 Å, with a dipole correction. Its k-mesh is 2×2 shifted for structures and 3×3 for energies, which are extrapolated from a Gaussian smearing of 0.2 eV. Each energy had a search for lower electronic states. rev-vdW-DF2's also tested for a magnet, and the other methods have spin only where it found one. Free molecules and solids were relaxed in rev-vdW-DF2 too, in cells and meshes of their own, and each method has one cutoff for them and the slab. Atoms count as bonded within 1.22 times the sum of their covalent radii plus 0.1 Å, and hollows of different stacking aren't told apart. Wavenumbers are with the slab held still, so by the reduced mass the stretch of a bond to one of its atoms is too low, by up to about half where that atom is much the lighter.", "search": "The learned potential PET-MAD relaxed 112 starts, which were made by docking it at random sites. It then tried 96 changes to the lowest. Another learned potential relaxed 144 more starts. DFT relaxed 3 of the proposed structures.", "known_errors": ["Against 9 binding energies of H, O and small molecules on Ru, Rh and Ir, derived from measurements, the mean absolute error was 0.33 eV (29% of the mean size) in rev-vdW-DF2, 0.49 (43%) in r²SCAN+rVV10, 0.33 (29%) in optB88-vdW and 0.29 (25%) in RPBE. In rev-vdW-DF2, all of them were too strong. RPBE's error is mostly that of NH₃ and two alkanes, which it binds too weakly or not at all. In rev-vdW-DF2, 7 differences between them of over 0.2 eV (0.61 on average) were 25% off, and 100% had the right sign. So rev-vdW-DF2 missed our pass mark (0.2 eV and 25%, with differences under 50% off and 85% right in sign). Trends between faces are barely tested. No measured case had a halogen, a precursor or a large ligand, or was on Mo or a compound.", "A random 75 early fragments were searched again, about three times as hard and from another seed. In rev-vdW-DF2 that found a state over 0.1 eV lower (3% of a mean formation energy) in 6 of them, by at most 0.8 eV. The larger ones among them had had about 50 to 65 starts on PET-MAD, where later ones have 112."], "first_starts_that_became_something_else_on_PET-MAD": {"CH2C(O)CHCHCHCCH* + H*": 5, "CH2C(O)CHCHCCHCH* + H*": 1, "cyclo[C(C(CH2)(O))CHCHCHCH]* + H*": 1, "cyclo[C(O)CH2CHCHCHCHCH]*": 1, "others": 3}, "formation_energy_eV": {"reaction": "7 CH4(g) + H2O(g) → CH2C(O)CHCHCHCHCH* + 11.5 H2(g)", "rev-vdW-DF2": 3.92, "r²SCAN+rVV10": 4.51, "optB88-vdW": 4.0, "RPBE": 7.01, "range": "3.09 eV, 64% of their mean size (0.59 eV without RPBE)", "signs": "agree"}, "in_rev-vdW-DF2": {"bonded": "C to 3 Mo; H to 1 Mo; C to 1 Mo (×3); C to 2 Mo (×3); O to 2 Mo", "bonds_to_the_slab_Å": {"C1–Mo(s)": [2.16, 2.29, 2.31], "H2–Mo(s)": [2.08], "C3–Mo(s)": [2.27], "C5–Mo(s)": [2.45, 2.6], "C7–Mo(s)": [2.21], "C9–Mo(s)": [2.55, 2.56], "C11–Mo(s)": [2.23], "C12–Mo(s)": [2.34, 2.6], "O15–Mo(s)": [2.12, 2.32]}, "own_bonds_Å": {"C1–H2": 1.15, "C1–C3": 1.43, "C3–C5": 1.45, "C5–C7": 1.47, "C7–C9": 1.46, "C9–C11": 1.43, "C11–C12": 1.45, "C11–O15": 1.37}, "bader_charge_e": -2.2, "bader_charges_e": {"C1": -0.63, "C3": -0.15, "C5": -0.18, "C7": -0.25, "C9": -0.17, "C11": 0.4, "C12": -0.3, "O15": -1.11}, "work_function_eV": {"clean": 4.84, "with_it": 4.16}, "d_band_centre_of_the_bonded_atoms_when_clean_eV": -0.21, "largest_move_of_a_slab_atom_Å": 0.17, "wavenumbers_cm-1": "131 149 181 248 265 300 308 319 326 400 408 430 468 495 568 593 643 648 694 729 778 796 847 867 882 959 984 1093 1096 1140 1194 1206 1230 1253 1352 1363 1371 1418 2486 2871 2922 3002 3021 3052 3055", "poses_and_their_eV_above_it_on_the_structures_mesh": [["C to 3 Mo; H to 1 Mo; C to 1 Mo (×3); C to 2 Mo (×3); O to 2 Mo", 0.0], ["C to 3 Mo; H to 1 Mo; C to 1 Mo (×4); C to 2 Mo (×2); O to 3 Mo", 0.27], ["C to 3 Mo; C to 2 Mo (×5); C to 1 Mo; O to 2 Mo", 0.42]], "structure_Å": "C1 0.00 0.00 1.56; H2 -0.08 -1.05 2.02; C3 0.93 0.79 2.31; H4 1.61 0.31 3.03; C5 1.00 2.23 2.23; H6 1.86 2.67 2.75; C7 -0.15 3.13 2.08; H8 -1.15 2.73 2.36; C9 0.09 4.57 2.21; H10 1.01 4.90 2.70; C11 -0.97 5.52 2.08; C12 -0.74 6.95 2.13; H13 -1.65 7.54 2.34; H14 0.13 7.26 2.71; O15 -2.20 5.03 1.73; Mo(s) -0.18 -1.71 0.05; Mo(s) -1.24 0.85 0.02; Mo(s) 1.65 0.80 0.16; Mo(s) 0.73 3.35 0.06; Mo(s) -0.09 6.00 0.09; Mo(s) -1.08 8.47 0.05; Mo(s) -3.07 5.99 0.05; Mo(s) -2.05 3.39 0.10"}, "run_times": ["a search for a fragment's poses with the learned potential PET-MAD (79 atoms): 607 s on 16 vCPUs (AMD EPYC).", "relaxations with a learned potential, and not DFT (79 atoms): 20 s on one shared H100.", "rev-vdW-DF2 relaxation of a slab, 4 runs (64 to 79 atoms): 29 to 96 s each on 16 vCPUs (AMD EPYC).", "rev-vdW-DF2 single point on a slab, with a search for lower electronic states, 3 runs (64 to 79 atoms): 19 to 242 s each on 16 vCPUs (AMD EPYC).", "r²SCAN+rVV10 single point on a slab, with a search for lower electronic states, 2 runs (64 to 79 atoms): 123 to 399 s each on 16 vCPUs (AMD EPYC, Intel Xeon).", "optB88-vdW single point on a slab, with a search for lower electronic states, 2 runs (64 to 79 atoms): 37 to 172 s each on 16 vCPUs (AMD EPYC, Intel Xeon).", "RPBE single point on a slab, with a search for lower electronic states, 2 runs (64 to 79 atoms): 32 to 156 s each on 16 vCPUs (AMD EPYC, Intel Xeon).", "rev-vdW-DF2 force constants of an adsorbate by finite differences in the DFT code, 3 runs (79 atoms): 510 to 935 s each on 16 vCPUs (AMD EPYC)."]}